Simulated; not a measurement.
{"material": "Ti₂AlC on InGaP₂(110)", "family": "semiconductors under one contact", "design": {"semiconductor": "InGaP2", "face": "(110)", "contact": "Ti2AlC"}, "name": "Ti₂AlC on InGaP₂(110)", "semiconductor": "InGaP2", "semiconductor_face": "(110)", "contact": "Ti2AlC", "contact_structure": "MAX phase", "contact_space_group": "P6_3/mmc", "spin": "none, so any magnetic order is left out", "terminating_element": null, "segregated_element": null, "method": "Periodic cells of alternating semiconductor and contact, each with two interfaces and its own orientation of the contact, which takes the strain. The learned potential PET-MAD chose each cell's endings and arrangement. Our DFT code then relaxed all but the semiconductor's middle in r²SCAN (PAW, 480 eV). A barrier joins r²SCAN's Fermi level to the bulk's HSE06 band edges through the electrostatic potential in that middle, with spin–orbit coupling in the valence edge. It and the interface energy are means of the cell's two interfaces. The interface energy is against the bulk semiconductor and the strained contact, whose strain energy is the learned potential's, at the chemical potentials given, which are in the middle of any range that is left free, and against the pure element for any added atoms. That with no reservoir has each cell at the potentials that favour it least, of those that the two crystals allow with the difference between the two mixed elements held as given. A relaxation has settled once its forces are under 0.12 eV/Å and the next step promises under 0.03 eV, or once they are under 0.35 eV/Å and two steps have gained under 0.03 eV.", "check_against_measurements": {"summary": "The calculated electron barriers were compared with 84 published values, for cleanly laid metals and a few silicides on 16 semiconductors, and their difference between two semiconductors under one contact was 0.42 eV off (root mean square), or 0.38 eV without two partly finished cases. Diamond, SiC, GaN and ZnO were then set aside, as their barriers had been 0.6 to 1.2 eV off in separate checks of changing the contact, and on the other eleven it was 0.30 eV off, against 0.58 eV for predicting none, with barriers that were 0.16 eV too low on average, and nearly 0.4 eV on ZnS, ZnTe and CdTe. The difference between two contacts on one III–V crystal was worse than predicting none, and so was that between two nitrides or other such compounds on Si or Ge. On Ge, counting a later comparison, six of the seven contacts that were calculated under 0.35 eV measure 0.49 to 0.60. The ordered alloys, InAs, GaSb, AlSb, AlP, BP, BAs, BeTe, CdSe, the polar faces of CdS, compound contacts on any of these but Si and Ge, hole barriers, interface energies and the effect of changing the face are unchecked.", "properties": {"electron barrier": {"bar": "missed, with an error in a change of 0.42 eV, against a bar of 0.40 and 1.50 for predicting no change, once two partly finished cases are counted", "least_change_taken_as_resolved": "0.45 eV"}}, "failed": {"a barrier's change between two contacts on one III–V crystal": "an error in a change of 0.22 eV, against a bar of 0.40 and 0.17 for predicting no change", "a barrier's change between two nitrides or other such compounds on Si or Ge": "an error in a change of 0.36 eV, against a bar of 0.40 and 0.26 for predicting no change"}}, "notes": ["every interface is clean and at 0 K; the search lets the outer 3 to 4 Å of each crystal mix, which for a reactive metal can take up most or all of the contact, as that may be only 11 Å thick", "the search is short and can miss the lowest arrangement, and the barriers have no image lowering or band bending", "the k-mesh is shifted to leave out the zone's centre, so states at a band's very edge aren't sampled; a negative barrier means that the Fermi level lies in the band, and its size is rough", "VASP supplied the band edges' small steps from the k-mesh to the true extrema, and the spin–orbit shift", "the two mixed elements' chemical potentials differ as the energies of formation of InP and GaP do, or as nearly as the contact allows", "InGaP₂ is an ordered crystal, which stands for the alloy with equal parts"], "caution": "Some of these results are doubtful; see the notes after them.", "electron_barrier_eV": 0.7, "hole_barrier_eV": 1.03, "hse06_band_gap_eV": 1.73, "interface_energy_J_per_m2": -0.32, "interface_energy_with_no_reservoir_J_per_m2": 0.91, "values_are": "means over the cells", "cells_without_a_result": 0, "barrier_standard_error_eV": 0.14, "barrier_standard_error_is": "from the 0.14 eV by which such a contact's cells usually scatter", "chemical_potentials_against_the_elements_eV": {"In": -0.35, "Ga": -0.64, "P": -0.35, "Ti": -0.55, "Al": -1.1, "C": -1.1}, "cells": [{"contact_face": "(0001)", "contact_strains_percent": [5.1, -2.1], "area_angstrom2": 91.5, "formula": "C33Al22Ga28In25P55Ti67", "electron_barrier_eV": 0.7, "hole_barrier_eV": 1.03, "interface_energy_J_per_m2": -0.32, "rough_electron_barriers_at_the_semiconductors_upper_and_lower_faces_from_the_field_in_its_middle_eV": [0.78, 0.63], "depth_of_the_deepest_atom_whose_bonding_differs_from_the_bulks_angstrom": 3.9, "k_mesh": [4, 2, 1], "largest_force_eV_per_angstrom": 0.109, "relaxation_settled": true, "thickest_mixed_layer_angstrom": 0.6, "contact_atoms": 122, "contact_atoms_over_3.6_angstrom_from_the_semiconductors": 77, "structure_from_the_learned_potential": {"lattice_angstrom": [[8.004, 0.0, 0.0], [0.0, 11.427, 0.0], [-3.453, -0.659, 44.755]], "species": ["Ti", "Ti", "Ti", "Ti", "Ti", "Ti", "Ti", "Ti", "Ti", "Ti", "Ti", "C", "C", "C", "C", "C", "C", "C", "C", "C", "C", "C", "Ti", "Ti", "Ti", "Ti", "Ti", "Ti", "Ti", "Ti", "Ti", "Ti", "Ti", "P", "P", "P", "P", "P", "Ga", "Ga", "Ga", "Ga", "In", "In", "In", "In", "P", "P", "P", "P", "P", "P", "P", "Ga", "Ga", "P", "Ga", "Ga", "In", "In", "In", "In", "P", "P", "P", "P", "Ga", "P", "Ga", "P", "Ga", "P", "Ga", "P", "P", "In", "P", "In", "P", "In", "P", "In", "Ga", "P", "Ga", "P", "Ga", "P", "Ga", "P", "P", "In", "P", "In", "P", "In", "P", "In", "Ga", "P", "Ga", "P", "Ga", "P", "Ga", "P", "P", "In", "P", "In", "P", "In", "P", "In", "Ga", "P", "Ga", "P", "Ga", "P", "Ga", "P", "P", "P", "P", "P", "In", "In", "In", "In", "Ga", "Ti", "In", "Ga", "Ga", "Ga", "P", "P", "P", "P", "P", "P", "Ti", "Ti", "Ti", "Ti", "Ti", "Ti", "Ti", "Ti", "Ti", "Ti", "Ti", "C", "C", "C", "C", "C", "C", "C", "C", "C", "C", "C", "Ti", "Ti", "Ti", "Ti", "Ti", "Ti", "Ti", "Ti", "Ti", "Ti", "Ti", "Al", "Al", "Al", "Al", "Al", "Al", "Al", "Al", "Al", "Al", "Al", "Ti", "Ti", "Ti", "Ti", "Ti", "Ti", "Ti", "Ti", "Ti", "Ti", "Ti", "C", "C", "C", "C", "C", "C", "C", "C", "C", "C", "C", "Ti", "Ti", "Ti", "Ti", "Ti", "Ti", "Ti", "Ti", "Ti", "Ti", "Ti", "Al", "Al", "Al", "Al", "Al", "Al", "Al", "Al", "Al", "Al", "Al"], "cartesian_positions_angstrom": [[1.913, 11.447, -18.6], [4.119, 9.328, -18.57], [4.824, 1.06, -18.569], [7.006, 10.363, -18.566], [7.758, 2.093, -18.551], [1.18, 8.3, -18.535], [5.565, 4.178, -18.516], [6.305, 7.279, -18.512], [0.488, 5.211, -18.506], [2.663, 3.154, -18.51], [3.388, 6.23, -18.502], [6.043, 2.428, -17.472], [2.395, 9.687, -17.469], [5.3, 10.72, -17.466], [0.208, 0.358, -17.444], [3.132, 1.42, -17.411], [1.683, 6.59, -17.386], [6.794, 5.554, -17.373], [0.954, 3.476, -17.37], [4.593, 7.633, -17.368], [3.864, 4.505, -17.349], [7.496, 8.66, -17.359], [3.547, 11.064, -16.398], [6.469, 0.669, -16.33], [0.725, 10.121, -16.335], [7.246, 3.783, -16.27], [5.115, 5.94, -16.26], [2.868, 7.99, -16.265], [1.452, 1.724, -16.235], [5.796, 9.025, -16.205], [7.98, 6.937, -16.192], [4.384, 2.792, -16.188], [2.16, 4.852, -16.158], [1.983, 11.336, -14.521], [2.621, 3.01, -14.488], [6.598, 2.159, -14.419], [6.116, 7.224, -14.339], [1.819, 7.051, -14.194], [4.187, 10.223, -14.111], [7.568, 11.062, -14.082], [7.989, 5.362, -14.052], [3.815, 5.39, -14.006], [6.039, 2.936, -12.06], [1.87, 8.496, -12.045], [2.065, 2.988, -12.013], [6.029, 8.304, -11.99], [7.857, 10.059, -11.963], [0.024, 4.484, -11.882], [4.022, 9.822, -11.862], [4.074, 4.522, -11.836], [1.992, 1.268, -10.149], [5.978, 1.308, -10.11], [2.009, 7.025, -9.978], [4.003, 11.396, -10.041], [7.961, 11.415, -10.018], [6.064, 6.97, -9.891], [0.052, 5.706, -9.867], [4.036, 5.764, -9.865], [2.012, 2.784, -8.056], [5.993, 2.823, -8.034], [2.007, 8.59, -7.995], [6.018, 8.615, -7.977], [4.004, 10.143, -8.012], [0.015, 10.152, -8.005], [3.99, 4.368, -7.969], [0.018, 4.336, -7.962], [8.004, 0.0, -6.003], [6.003, 7.021, -6.003], [8.004, 5.714, -6.003], [6.003, 1.308, -6.003], [4.002, 0.0, -6.003], [2.001, 7.021, -6.003], [4.002, 5.714, -6.003], [2.001, 1.308, -6.003], [8.004, 10.119, -4.002], [6.003, 8.57, -4.002], [8.004, 4.406, -4.002], [6.003, 2.857, -4.002], [4.002, 10.119, -4.002], [2.001, 8.57, -4.002], [4.002, 4.406, -4.002], [2.001, 2.857, -4.002], [8.004, 0.0, -2.001], [6.003, 7.021, -2.001], [8.004, 5.714, -2.001], [6.003, 1.308, -2.001], [4.002, 0.0, -2.001], [2.001, 7.021, -2.001], [4.002, 5.714, -2.001], [2.001, 1.308, -2.001], [8.004, 10.119, 0.0], [6.003, 8.57, 0.0], [8.004, 4.406, 0.0], [6.003, 2.857, 0.0], [4.002, 10.119, 0.0], [2.001, 8.57, 0.0], [4.002, 4.406, 0.0], [2.001, 2.857, 0.0], [8.004, 0.0, 2.001], [6.003, 7.021, 2.001], [8.004, 5.714, 2.001], [6.003, 1.308, 2.001], [4.002, 0.0, 2.001], [2.001, 7.021, 2.001], [4.002, 5.714, 2.001], [2.001, 1.308, 2.001], [8.004, 10.119, 4.002], [6.003, 8.57, 4.002], [8.004, 4.406, 4.002], [6.003, 2.857, 4.002], [4.002, 10.119, 4.002], [2.001, 8.57, 4.002], [4.002, 4.406, 4.002], [2.001, 2.857, 4.002], [8.004, 0.0, 6.003], [6.003, 7.021, 6.003], [8.004, 5.714, 6.003], [6.003, 1.308, 6.003], [4.002, 0.0, 6.003], [2.001, 7.021, 6.003], [4.002, 5.714, 6.003], [2.001, 1.308, 6.003], [7.865, 4.281, 7.768], [3.954, 4.317, 7.874], [4.052, 10.195, 8.01], [7.948, 10.043, 8.024], [2.046, 8.632, 8.087], [5.918, 2.646, 8.082], [5.916, 8.431, 8.124], [1.865, 2.756, 8.115], [7.931, 5.502, 9.684], [3.986, 3.858, 10.166], [4.609, 6.744, 10.142], [7.878, 10.784, 10.286], [4.311, 10.694, 10.332], [6.032, 1.42, 10.429], [0.669, 1.802, 10.562], [3.012, 1.654, 10.595], [7.298, 7.518, 10.707], [2.506, 8.496, 10.731], [1.943, 5.136, 10.794], [6.369, 4.102, 10.866], [0.659, 8.706, 12.467], [7.935, 5.541, 12.503], [6.412, 10.833, 12.549], [1.418, 0.429, 12.544], [2.865, 6.614, 12.561], [2.12, 3.438, 12.572], [7.223, 2.499, 12.63], [3.566, 9.669, 12.645], [5.808, 7.64, 12.689], [4.307, 1.443, 12.665], [5.037, 4.581, 12.768], [1.148, 6.974, 13.68], [6.972, 9.072, 13.697], [1.862, 10.082, 13.703], [7.692, 0.726, 13.704], [0.428, 3.849, 13.738], [4.764, 11.124, 13.767], [4.058, 8.0, 13.779], [6.268, 5.946, 13.799], [3.298, 4.892, 13.81], [2.599, 1.762, 13.804], [5.511, 2.825, 13.819], [0.158, 10.428, 14.831], [1.599, 5.252, 14.869], [7.477, 7.336, 14.873], [2.322, 8.349, 14.867], [5.278, 9.407, 14.885], [0.883, 2.105, 14.888], [3.061, 11.451, 14.889], [5.995, 1.072, 14.895], [4.528, 6.298, 14.935], [6.741, 4.207, 14.933], [3.789, 3.161, 14.936], [4.997, 4.55, 17.17], [2.054, 3.508, 17.155], [7.182, 2.441, 17.158], [5.748, 7.684, 17.154], [2.788, 6.638, 17.149], [7.918, 5.613, 17.154], [6.466, 10.766, 17.148], [3.534, 9.725, 17.149], [0.629, 8.715, 17.14], [4.265, 1.4, 17.159], [1.338, 0.36, 17.148], [6.712, 4.193, 19.407], [3.795, 3.153, 19.407], [0.886, 2.111, 19.418], [7.438, 7.315, 19.419], [4.525, 6.276, 19.406], [1.614, 5.235, 19.416], [0.156, 10.425, 19.427], [5.252, 9.39, 19.42], [2.338, 8.352, 19.42], [5.98, 1.072, 19.419], [3.066, 11.461, 19.42], [6.231, 5.925, 20.545], [3.322, 4.886, 20.545], [0.411, 3.848, 20.548], [6.956, 9.042, 20.56], [4.046, 8.002, 20.549], [1.137, 6.964, 20.555], [7.684, 0.73, 20.558], [4.773, 11.119, 20.556], [1.862, 10.08, 20.56], [5.503, 2.81, 20.545], [2.592, 1.77, 20.552], [5.027, 4.54, 21.68], [2.117, 3.503, 21.685], [7.209, 2.467, 21.684], [5.75, 7.648, 21.686], [2.844, 6.611, 21.684], [7.936, 5.574, 21.685], [6.477, 10.773, 21.699], [3.568, 9.73, 21.692], [0.658, 8.689, 21.697], [4.299, 1.428, 21.688], [1.387, 0.387, 21.695], [6.744, 4.206, 23.967], [3.839, 3.187, 23.96], [0.915, 2.155, 23.959], [7.456, 7.278, 23.958], [4.552, 6.261, 23.963], [1.646, 5.241, 23.966], [0.198, 10.431, 23.94], [5.277, 9.366, 23.945], [2.384, 8.322, 23.952], [6.027, 1.126, 23.952], [3.112, 11.474, 23.947]]}, "structure_relaxed_in_r2scan": {"lattice_angstrom": [[8.004, 0.0, 0.0], [0.0, 11.427, 0.0], [-3.452, -0.672, 44.773]], "species": ["Ti", "Ti", "Ti", "Ti", "Ti", "Ti", "Ti", "Ti", "Ti", "Ti", "Ti", "C", "C", "C", "C", "C", "C", "C", "C", "C", "C", "C", "Ti", "Ti", "Ti", "Ti", "Ti", "Ti", "Ti", "Ti", "Ti", "Ti", "Ti", "P", "P", "P", "P", "P", "Ga", "Ga", "Ga", "Ga", "In", "In", "In", "In", "P", "P", "P", "P", "P", "P", "P", "Ga", "Ga", "P", "Ga", "Ga", "In", "In", "In", "In", "P", "P", "P", "P", "Ga", "P", "Ga", "P", "Ga", "P", "Ga", "P", "P", "In", "P", "In", "P", "In", "P", "In", "Ga", "P", "Ga", "P", "Ga", "P", "Ga", "P", "P", "In", "P", "In", "P", "In", "P", "In", "Ga", "P", "Ga", "P", "Ga", "P", "Ga", "P", "P", "In", "P", "In", "P", "In", "P", "In", "Ga", "P", "Ga", "P", "Ga", "P", "Ga", "P", "P", "P", "P", "P", "In", "In", "In", "In", "Ga", "Ti", "In", "Ga", "Ga", "Ga", "P", "P", "P", "P", "P", "P", "Ti", "Ti", "Ti", "Ti", "Ti", "Ti", "Ti", "Ti", "Ti", "Ti", "Ti", "C", "C", "C", "C", "C", "C", "C", "C", "C", "C", "C", "Ti", "Ti", "Ti", "Ti", "Ti", "Ti", "Ti", "Ti", "Ti", "Ti", "Ti", "Al", "Al", "Al", "Al", "Al", "Al", "Al", "Al", "Al", "Al", "Al", "Ti", "Ti", "Ti", "Ti", "Ti", "Ti", "Ti", "Ti", "Ti", "Ti", "Ti", "C", "C", "C", "C", "C", "C", "C", "C", "C", "C", "C", "Ti", "Ti", "Ti", "Ti", "Ti", "Ti", "Ti", "Ti", "Ti", "Ti", "Ti", "Al", "Al", "Al", "Al", "Al", "Al", "Al", "Al", "Al", "Al", "Al"], "cartesian_positions_angstrom": [[1.902, 11.48, -18.63], [4.118, 9.374, -18.585], [4.819, 1.093, -18.57], [7.001, 10.398, -18.57], [7.751, 2.121, -18.559], [1.172, 8.336, -18.558], [5.55, 4.209, -18.527], [6.298, 7.324, -18.529], [0.479, 5.253, -18.523], [2.658, 3.184, -18.532], [3.377, 6.27, -18.524], [6.04, 2.463, -17.464], [2.384, 9.733, -17.496], [5.304, 10.77, -17.466], [0.203, 0.388, -17.449], [3.126, 1.45, -17.425], [1.678, 6.634, -17.395], [6.779, 5.592, -17.378], [0.944, 3.516, -17.393], [4.587, 7.67, -17.383], [3.85, 4.545, -17.368], [7.481, 8.692, -17.372], [3.543, 11.088, -16.403], [6.473, 0.701, -16.323], [0.722, 10.141, -16.355], [7.24, 3.82, -16.279], [5.1, 5.98, -16.266], [2.865, 8.053, -16.301], [1.463, 1.751, -16.279], [5.784, 9.072, -16.229], [7.972, 6.972, -16.212], [4.365, 2.835, -16.201], [2.146, 4.885, -16.199], [1.944, 11.355, -14.518], [2.485, 3.069, -14.494], [6.34, 2.26, -14.476], [6.12, 7.312, -14.399], [1.844, 7.056, -14.27], [4.21, 10.337, -14.112], [7.539, 10.939, -14.091], [8.047, 5.326, -14.074], [3.896, 5.22, -14.042], [6.056, 2.901, -12.053], [1.899, 8.47, -12.103], [2.053, 2.96, -12.006], [6.021, 8.264, -12.017], [7.866, 10.0, -11.948], [0.025, 4.469, -11.882], [4.035, 9.824, -11.872], [4.075, 4.469, -11.818], [1.991, 1.239, -10.142], [5.985, 1.281, -10.096], [2.007, 7.025, -9.995], [4.003, 11.371, -10.044], [7.965, 11.383, -10.023], [6.055, 6.962, -9.893], [0.049, 5.699, -9.881], [4.028, 5.752, -9.877], [2.01, 2.777, -8.069], [5.994, 2.819, -8.045], [2.007, 8.583, -8.008], [6.016, 8.609, -7.987], [4.004, 10.135, -8.001], [0.014, 10.14, -7.994], [3.988, 4.363, -7.966], [0.019, 4.336, -7.96], [8.004, 0.0, -6.003], [6.003, 7.021, -6.003], [8.004, 5.714, -6.003], [6.003, 1.308, -6.003], [4.002, 0.0, -6.003], [2.001, 7.021, -6.003], [4.002, 5.714, -6.003], [2.001, 1.308, -6.003], [8.004, 10.119, -4.002], [6.003, 8.57, -4.002], [8.004, 4.406, -4.002], [6.003, 2.857, -4.002], [4.002, 10.119, -4.002], [2.001, 8.57, -4.002], [4.002, 4.406, -4.002], [2.001, 2.857, -4.002], [8.004, 0.0, -2.001], [6.003, 7.021, -2.001], [8.004, 5.714, -2.001], [6.003, 1.308, -2.001], [4.002, 0.0, -2.001], [2.001, 7.021, -2.001], [4.002, 5.714, -2.001], [2.001, 1.308, -2.001], [8.004, 10.119, 0.0], [6.003, 8.57, 0.0], [8.004, 4.406, 0.0], [6.003, 2.857, 0.0], [4.002, 10.119, 0.0], [2.001, 8.57, 0.0], [4.002, 4.406, 0.0], [2.001, 2.857, 0.0], [8.004, 0.0, 2.001], [6.003, 7.021, 2.001], [8.004, 5.714, 2.001], [6.003, 1.308, 2.001], [4.002, 0.0, 2.001], [2.001, 7.021, 2.001], [4.002, 5.714, 2.001], [2.001, 1.308, 2.001], [8.004, 10.119, 4.002], [6.003, 8.57, 4.002], [8.004, 4.406, 4.002], [6.003, 2.857, 4.002], [4.002, 10.119, 4.002], [2.001, 8.57, 4.002], [4.002, 4.406, 4.002], [2.001, 2.857, 4.002], [8.004, 0.0, 6.003], [6.003, 7.021, 6.003], [8.004, 5.714, 6.003], [6.003, 1.308, 6.003], [4.002, 0.0, 6.003], [2.001, 7.021, 6.003], [4.002, 5.714, 6.003], [2.001, 1.308, 6.003], [7.905, 4.275, 7.784], [3.959, 4.348, 7.937], [4.082, 10.172, 7.98], [7.93, 10.023, 8.003], [2.059, 8.647, 8.101], [5.904, 2.681, 8.065], [5.894, 8.358, 8.13], [1.895, 2.723, 8.141], [7.998, 5.489, 9.718], [4.013, 3.644, 10.216], [4.566, 6.701, 10.084], [7.846, 10.781, 10.257], [4.552, 10.539, 10.293], [5.949, 1.486, 10.449], [0.599, 1.796, 10.562], [2.959, 1.433, 10.608], [7.335, 7.513, 10.739], [2.481, 8.531, 10.749], [2.027, 5.11, 10.807], [6.387, 4.115, 10.86], [0.652, 8.735, 12.502], [7.924, 5.591, 12.534], [6.404, 10.869, 12.545], [1.377, 0.467, 12.56], [2.837, 6.647, 12.589], [2.121, 3.505, 12.635], [7.185, 2.532, 12.642], [3.543, 9.742, 12.62], [5.771, 7.684, 12.645], [4.284, 1.509, 12.668], [5.005, 4.588, 12.758], [1.131, 7.018, 13.701], [6.946, 9.105, 13.676], [1.845, 10.127, 13.694], [7.672, 0.766, 13.718], [0.406, 3.894, 13.744], [4.745, 11.171, 13.758], [4.035, 8.055, 13.748], [6.24, 5.988, 13.78], [3.285, 4.936, 13.832], [2.57, 1.803, 13.815], [5.496, 2.869, 13.849], [0.136, 10.463, 14.835], [1.577, 5.295, 14.892], [7.447, 7.382, 14.867], [2.313, 8.402, 14.862], [5.257, 9.45, 14.867], [0.862, 2.146, 14.908], [3.052, 11.495, 14.893], [5.982, 1.116, 14.906], [4.506, 6.354, 14.92], [6.72, 4.259, 14.942], [3.766, 3.197, 14.953], [4.944, 4.588, 17.168], [1.986, 3.538, 17.16], [7.121, 2.488, 17.162], [5.692, 7.711, 17.149], [2.741, 6.674, 17.149], [7.852, 5.656, 17.156], [6.414, 10.793, 17.144], [3.481, 9.749, 17.144], [0.572, 8.75, 17.139], [4.203, 1.428, 17.159], [1.28, 0.389, 17.145], [6.705, 4.227, 19.412], [3.79, 3.184, 19.412], [0.88, 2.143, 19.418], [7.43, 7.345, 19.42], [4.518, 6.306, 19.415], [1.609, 5.265, 19.417], [0.15, 10.456, 19.424], [5.246, 9.421, 19.419], [2.333, 8.38, 19.419], [5.975, 1.104, 19.418], [3.061, 11.491, 19.418], [6.223, 5.956, 20.553], [3.314, 4.917, 20.55], [0.404, 3.878, 20.553], [6.949, 9.073, 20.561], [4.038, 8.034, 20.553], [1.129, 6.994, 20.557], [7.677, 0.762, 20.559], [4.766, 11.151, 20.558], [1.854, 10.111, 20.559], [5.495, 2.84, 20.55], [2.586, 1.801, 20.554], [5.017, 4.57, 21.688], [2.108, 3.535, 21.691], [7.199, 2.499, 21.69], [5.74, 7.685, 21.691], [2.834, 6.647, 21.691], [7.927, 5.607, 21.691], [6.469, 10.806, 21.701], [3.559, 9.764, 21.693], [0.649, 8.723, 21.696], [4.289, 1.458, 21.692], [1.38, 0.42, 21.693], [6.777, 4.233, 23.971], [3.874, 3.205, 23.966], [0.948, 2.168, 23.958], [7.491, 7.311, 23.958], [4.584, 6.285, 23.963], [1.686, 5.274, 23.971], [0.245, 10.458, 23.944], [5.311, 9.398, 23.944], [2.424, 8.353, 23.955], [6.067, 1.142, 23.953], [3.15, 11.491, 23.958]]}}], "notes_on_the_results": {"notes": ["a negative interface energy may mean that the two crystals gain by reacting, or may come from where a free chemical potential was put in its range. The barrier is that of the arrangements found, and another search could give a different one", "the search could add or remove atoms at the chemical potentials given, as if from a reservoir, and the interface energy includes what that gained; had the two crystals been their only source, with pure elements left over or the alloy's proportions shifted, the same cells would give 0.91 J/m², or less if those elements reacted in turn"]}, "run_times": ["structure search with the learned potential PET-MAD, 2 runs (230 to 293 atoms): 1,574 to 1,939 s each on 16 vCPUs (AMD EPYC).", "r²SCAN relaxation in our DFT code (230 atoms): 650 s on 16 vCPUs (AMD EPYC).", "r²SCAN single point in our DFT code (230 atoms): 245 s on 60 vCPUs (AMD EPYC)."]}